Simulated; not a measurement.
{"material": "amorphous As₃₉Ge₂₆S₃₅", "nominal_atomic_percent": {"As": 39.0, "Ge": 26.0, "S": 35.0}, "how_its_cells_were_made": "A learned potential (a NEP) cooled 6 melts of about 100 atoms (starting temperature 1200 K) at 0.7 K/ps, under 0.3 GPa, and another, PET-MAD, annealed them. VASP, in r²SCAN+rVV10 without spin, then relaxed each glass's atoms and volume at 0 K. The melts were cooled under a load, which was chosen to bring six trial glasses near their measured densities. So fast a quench leaves more disorder than a real glass has, and the composition may really crystallise or unmix.", "cell": "Number 5 of 6. One cell's values scatter about the glass's.", "atoms_in_the_cell": {"As": 38, "Ge": 25, "S": 34}, "structure": {"method": "A learned potential's quench, last relaxed in r²SCAN+rVV10 by our DFT code.", "cubic_cell_side_angstrom": 13.447, "positions_angstrom": {"As": [[8.02, 7.01, 12.99], [1.13, 7.47, 3.88], [2.41, 5.69, 5.14], [12.39, 1.64, 8.61], [10.16, 5.45, 6.45], [11.98, 1.51, 5.27], [1.17, 3.8, 4.05], [8.54, 10.6, 10.57], [12.96, 8.97, 11.88], [11.14, 11.3, 13.39], [6.98, 0.42, 3.85], [1.48, 9.36, 5.43], [13.05, 6.59, 11.15], [2.72, 12.62, 4.36], [6.02, 8.31, 12.41], [10.29, 9.68, 2.9], [1.82, 1.18, 7.25], [0.71, 3.25, 7.92], [6.85, 10.21, 8.85], [8.32, 8.32, 3.69], [1.68, 9.46, 10.74], [11.47, 9.38, 5.11], [9.24, 12.88, 9.78], [12.94, 3.74, 5.79], [1.97, 6.02, 11.03], [5.72, 8.26, 9.96], [0.8, 11.19, 3.81], [12.62, 4.33, 12.0], [6.52, 11.47, 4.1], [13.16, 13.43, 6.91], [0.83, 8.31, 0.44], [2.8, 7.97, 12.38], [10.65, 4.69, 13.4], [12.21, 4.36, 1.88], [9.06, 9.32, 5.86], [2.29, 7.6, 9.14], [0.82, 4.88, 0.33], [12.39, 7.05, 5.0]], "Ge": [[0.37, 0.52, 10.24], [5.09, 11.86, 9.54], [7.9, 4.46, 6.49], [9.23, 12.57, 0.85], [4.34, 1.86, 10.46], [3.86, 11.34, 6.26], [6.68, 4.39, 9.54], [2.56, 1.94, 5.05], [6.91, 4.76, 13.05], [11.22, 12.56, 11.26], [3.94, 2.99, 0.41], [7.59, 6.77, 9.4], [4.5, 12.06, 2.7], [1.62, 10.48, 1.53], [8.95, 13.27, 6.41], [12.79, 13.06, 0.48], [9.26, 0.13, 3.1], [10.68, 2.11, 2.81], [11.35, 6.45, 2.91], [9.19, 7.47, 7.47], [6.8, 10.62, 12.26], [5.79, 0.57, 1.62], [5.37, 4.43, 4.99], [12.19, 6.68, 8.89], [9.54, 2.54, 0.62]], "S": [[5.04, 1.47, 12.61], [10.23, 12.31, 4.65], [9.12, 6.81, 11.06], [3.15, 11.36, 8.41], [7.38, 3.63, 4.49], [12.65, 0.86, 2.26], [4.77, 11.54, 11.73], [4.42, 3.96, 9.56], [5.59, 0.56, 9.09], [12.37, 1.02, 12.08], [3.74, 9.27, 5.42], [7.44, 11.17, 0.89], [4.68, 5.06, 13.35], [0.65, 6.96, 7.73], [4.43, 2.3, 2.46], [7.62, 3.52, 1.31], [10.94, 8.47, 8.56], [8.79, 0.77, 12.8], [6.11, 5.87, 6.59], [4.1, 5.63, 3.6], [10.24, 12.0, 8.0], [10.98, 4.83, 8.53], [7.67, 2.97, 8.11], [4.41, 2.71, 6.06], [2.43, 0.66, 11.0], [9.19, 6.22, 3.52], [11.27, 8.21, 1.54], [7.6, 3.49, 11.35], [3.82, 10.15, 1.66], [13.06, 11.84, 10.16], [10.16, 1.93, 6.49], [5.93, 12.02, 6.26], [1.7, 2.8, 0.25], [1.46, 12.38, 0.27]]}}, "density": {"method": "The volume that VASP's r²SCAN+rVV10 gave after the learned potential's quench.", "known_error": "It was about 4% under the measured density in 32 chalcogenide glasses and films.", "g_per_cm3": 3.93}, "thermal_conductivity": {"method": "Calculated by the harmonic theory of Allen and Feldman, in r²SCAN+rVV10 without spin, by our plane-wave PAW DFT code. That relaxed the cell's atoms again at its volume, to 0.003 eV/Å, and found its force constants by perturbation theory, at 300 eV and Γ. They were interpolated to 4×4×4 wavevectors, with the long-ranged forces of the Born charges. A mode's diffusivity sums its couplings to the others by the heat flux, and we gave that sum's delta function a Gaussian's standard deviation of 0.58 meV, which is four spacings of the lower half of the modes. The modes have Bose–Einstein statistics, and the structure is frozen at every temperature. Anharmonicity, the long free paths of sound waves, any electrons' heat and a film's interfaces are left out.", "known_error": "It usually reads low, and it failed its check on changes. For about 35 chalcogenide glasses and films at room temperature, it gave a median of about 0.75 of the measured value, and 0.6 to 1.15 for eight in ten. Most bulk selenides read about 0.7, as did Ge₂Sb₂Te₅, the best-measured film, while one laboratory's films and two Te-rich glasses mostly read high. It followed the changes among bulk Ge–Ga–Se glasses, but among like tellurides it did worse than assuming none. Other temperatures are unchecked, and many such glasses soften or crystallise below 600 K.", "at_300_k_w_per_m_k": 0.212, "along_x_y_and_z_at_300_k_w_per_m_k": [0.219, 0.186, 0.232], "by_temperature_w_per_m_k": {"100 K": 0.18, "150 K": 0.197, "200 K": 0.206, "250 K": 0.21, "300 K": 0.212, "400 K": 0.215, "500 K": 0.216, "600 K": 0.217}}, "dielectric_response": {"method": "Perturbation theory in r²SCAN+rVV10 by our DFT code, on one shifted k-point, with the ions' part from the harmonic modes at Γ. One soft mode can dominate that part in a cell.", "known_error": "These weren't checked against measurements, and defect levels in a quenched cell's gap can inflate them. In 99 chalcogenide cells the electronic constant was a median 6% above that of a method in VASP, and the static one 9%. In this cell, the program warned that the k-points may be too few for this response.", "electronic_dielectric_constant": 10.4, "static_dielectric_constant": 18.7, "mean_born_charges_e": {"As": 0.15, "Ge": 2.29, "S": -1.86}}, "run_times": ["r²SCAN+rVV10 relaxation, perturbation theory with a field and Allen–Feldman sums in our DFT code (97 atoms): 634 s on 16 vCPUs (AMD EPYC)."]}